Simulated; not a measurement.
{"formula": "CsBr", "space_group": "Pm-3m", "property": "sound speeds, the Debye temperature, and rough estimates of the thermal conductivity", "method": {"name": "Christoffel's equation for sound, starting from the crystal as relaxed in optB86b-vdW", "program": "VASP 6.6.1", "run_in": "optB86b-vdW", "by_quantity": ["Debye temperature, longitudinal speed of sound, transverse speed of sound: optB86b-vdW, from the elastic constants"], "in_general": "The elastic constants, from strained cells in the ground state's own method, give the speeds and the Debye temperature. Cahill's model gives the conductivity of a glass, and Slack's formula a rough one for the crystal, with no scattering calculated and the anharmonicity guessed from Poisson's ratio. In our test on 51 measured crystals, with r²SCAN's elastic constants, Slack's was typically off by a factor of 2.6, either way. The ground state's own program gives the stresses. Our own scripts fit the elastic constants to them, and apply the published formulas."}, "values": {"longitudinal_sound_speed_of_a_polycrystal_in_km/s": 2.61, "shear_sound_speed_of_a_polycrystal_in_km/s": 1.53, "Debye_mean_of_the_sound_speeds_in_km/s": 1.69, "highest_sound_speed_in_any_direction_in_km/s": 2.66, "lowest_sound_speed_in_any_direction_in_km/s": 1.48, "acoustic_impedance_of_a_polycrystal_in_MRayl": 11.9, "Debye_temperature_from_the_elastic_constants_in_K": 149, "least_lattice_thermal_conductivity_at_300_K_by_Cahill's_model_in_W/(m_K)": 0.27, "lattice_thermal_conductivity_at_300_K_by_Slack's_formula_in_W/(m_K)": 3.8}, "structure": {"cell": {"a": 4.263}, "sites": [["Cs", "1a", 0, 0, 0], ["Br", "1b", 0.5, 0.5, 0.5]], "relaxed_in": "optB86b-vdW", "starting_structure": "a measured one from the Crystallography Open Database"}, "notes_on_the_results": {"notes": ["Sound, from the elastic constants by VASP's optB86b-vdW: in a polycrystal 2.61 km/s lengthwise and 1.53 in shear, from a bulk modulus of 16.9 GPa, a shear modulus of 10.6 GPa and a density of 4.56 g/cm³. Its acoustic impedance is 11.9 MRayl.", "The three waves' speeds in km/s are 2.66, 1.48 and 1.48 along a. Over all directions they range from 1.48 to 2.66.", "Debye temperature: 149 K, from a mean speed of 1.69 km/s, which is over the single crystal's directions and weights the slowest waves most.", "Cahill's model gives 0.27 W/(m K) at 300 K for the conductivity that its lattice would have as a glass, which is roughly the least that it could have.", "Slack's formula gives 3.8 W/(m K) at 300 K, for 2 atoms in the primitive cell and a Grüneisen parameter of 1.46, which is only guessed from Poisson's ratio, 0.24. No scattering of phonons was calculated."]}, "run_times": {"this_calculation": ["The learned potential PET-OMat, finite-difference Hessian to precondition DFT's relaxation, 2 runs (2 atoms): 1 s each on 4 vCPUs (AMD EPYC).", "VASP, optB86b-vdW relaxation in a fixed cell for the elastic constants, 2 runs (2 atoms, 256 k-points, 1 step): 14 to 17 s each on 16 vCPUs.", "Together these used 8.4 vCPU-minutes."]}}